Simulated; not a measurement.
{"formula": "PrY3S6", "space_group": "P2_1/m", "property": "large polarons", "method": {"name": "r²SCAN, by Fröhlich's model and Feynman's solution of it, from the band masses, the Born charges and the vibrations at Γ", "program": "our DFT code", "known_error": "In our tests on six simple semiconductors and halides, the electrons' coupling lay within 20% of the value that follows from measurements in five (listed by Devreese, arXiv:cond-mat/0004497) and was half of it in CuCl (whose measured phonon we took from memory), and holes, edges of d or f bands and compounds of Pb, Bi or Po weren't tested; none of those tests used our PAW files with 4f in the core."}, "notes": ["With 4f held in the core, the band edges are those of the other electrons, and the real crystal may have a 4f level between them.", "Masses are in electron masses, at the polar phonons' energy from each band edge, and α is the Fröhlich coupling. The model leaves out short-range forces, which can trap a carrier whatever its α.", "The remaining notes are on the crystal's structure and ground state.", "Pr is calculated as trivalent, with its 4f electrons held in the core, so their moment and levels are left out. Its PAW file is pslibrary's, regenerated with an added f projector that was set by agreement with VASP.", "The gap in r²SCAN is typically 20 to 30% too narrow, by our tests."], "caution": "Some of these results are doubtful; see the notes after them.", "values": {"electron_frohlich_coupling": 1.55, "electron_polaron_binding_meV": 62, "electron_polaron_mass_m_e": 1.0, "hole_frohlich_coupling": 1.65, "hole_polaron_binding_meV": 66, "hole_polaron_mass_m_e": 1.1, "mean_longitudinal_polar_phonon_meV": 39}, "structure": {"cell": {"a": 11.099, "b": 4.003, "c": 11.377, "beta": 108.72}, "sites": [["Pr", "2e", 0.0493, 0.25, 0.1947], ["Y", "2e", 0.1616, 0.25, 0.5867], ["Y", "2e", 0.441, 0.25, 0.3325], ["Y", "2e", 0.6803, 0.25, 0.0023], ["S", "2e", 0.118, 0.25, 0.963], ["S", "2e", 0.3951, 0.25, 0.5586], ["S", "2e", 0.4774, 0.25, 0.1114], ["S", "2e", 0.7349, 0.25, 0.7723], ["S", "2e", 0.8038, 0.25, 0.2515], ["S", "2e", 0.9181, 0.25, 0.5937]], "relaxed_in": "r²SCAN", "starting_structure": "a calculated one from the Materials Project"}, "ground_state": {"method": "r²SCAN", "program": "our DFT code", "energy_above_hull_meV_per_atom": 0, "magnetic_order_without_4f_moments": "none"}, "notes_on_the_results": {"notes": ["ε∞ is 6.27 and ε₀ is 15.4, and 1/ε∞ − 1/ε₀, as a mean over directions, is 0.0944. The longitudinal polar modes that screen most lie between 36 and 44 meV.", "Electrons, at Γ: the conductivity mass is 0.72, and α uses ⟨√m⟩² = 0.78. Summed over the polar modes, α is 1.55, and with a mean phonon of 39 meV the length √(ħ/2mω) is 11.1 Å. The polaron is bound by 62.5 meV, and its mass is 1.0. With the band's anisotropy, the coupling is taken to add to the polaron's mass as α = 1.73 would in a round band. By direction and band, the masses run from about 0.42 to 1.5 or more, so one mass stands for them only roughly.", "Holes, at Γ: the conductivity mass is 0.71, and α uses ⟨√m⟩² = 0.87. Summed over the polar modes, α is 1.65, and with a mean phonon of 39 meV the length √(ħ/2mω) is 10.5 Å. The polaron is bound by 66.5 meV, and its mass is 1.1. With the band's anisotropy, the coupling is taken to add to the polaron's mass as α = 2.10 would in a round band. By direction and band, the masses run from about 0.31 to 2.0 or more, so one mass stands for them only roughly.", "With so narrow a calculated gap, ε∞ and a light band's mass can be far off, and the polarons' values with them."]}, "run_times": {"this_property": ["Our DFT code, r²SCAN DFPT Γ-point phonons, permittivity and Born charges with their ground state (20 atoms, 48 k-points, 336-point k-mesh for the field's response in a reduced basis): 24 min on 16 vCPUs (AMD EPYC).", "Our DFT code, r²SCAN single point with band energies (20 atoms, 20 k-points, bands at 105 k-points): 26 s on 16 vCPUs (Intel Xeon).", "Together these used 6.5 vCPU-hours."]}}